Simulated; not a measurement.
{"formula": "Sc2Se3", "space_group": "P-31c", "property": "relaxed structure and formation energy", "method": {"name": "r²SCAN", "program": "dft", "known_error": "On compounds other than oxides and halides in our tests, it missed measured formation enthalpies by 0.06 eV per atom and volumes by 1.6% on average. Its competing phases and elements may have used any of our builds. Put on one zero, their energies agreed within 0.13 meV per atom in nine of ten, but about one magnetic run in fifty ended in another state."}, "notes": ["A learned potential took the relaxation's first steps, and DFT finished it. No distortion of lower symmetry was looked for, except any that an order of spins or orbitals brings, so the crystal may be unstable against one.", "The hull is built from a list of measured and predicted phases of these elements, in the same method. Most of those were relaxed by a learned potential and then loosely by DFT, which in a few left the potential's cell as it was.", "In our tests the cohesive energies of 22 transition metals missed by 0.4 eV per atom on average, and a compound carries its elements' errors in proportion.", "A label such as Sc1 counts that element's sites, in the structure's order.", "The formation energy is relative to hcp Sc (ferromagnetic in r²SCAN, unlike the real metal; the moments lower that metal by about 40 meV per Sc atom) and trigonal Se.", "The gap in r²SCAN is typically 20 to 30% too narrow, by our tests."], "values": {"formation_energy_eV_per_atom": -1.951, "energy_above_hull_meV_per_atom": 19, "cohesive_energy_eV_per_atom": 5.08, "band_gap_eV": 1.26, "gap_is_direct": false, "least_direct_gap_eV": 1.49, "density_g_per_cm3": 4.4, "volume_Å3_per_atom": 24.66, "magnetic_order": "none", "dimensions_of_bonding": 3, "is_polar": false, "nearest_neighbours_Å": {"Sc–Se": 2.67}, "neighbours": {"Sc1": "6 Se at 2.71 Å [ScSe₆ octahedron]", "Sc2": "6 Se at 2.70 Å and 2 Sc at 3.39 Å [ScSe₆ octahedron, angles 87 to 95°]", "Sc3": "6 Se (3 at 2.67 and 3 at 2.76 Å) and 1 Sc at 3.39 Å [ScSe₆ octahedron, angles 84 to 98°]", "Se": "4 Sc at 2.67 to 2.76 Å"}, "lowest_mixture_of_other_formulas": [{"formula": "Sc5Se8", "space_group": "C2/m", "share_of_atoms": 0.65, "formation_energy_eV_per_atom": -1.818, "structure_is_from": "Alexandria"}, {"formula": "Sc3Se4", "space_group": "C2/m", "share_of_atoms": 0.35, "formation_energy_eV_per_atom": -1.966, "structure_is_by_analogy": true}], "energy_above_that_mixture_meV_per_atom": -81}, "measured": ["Measured on Sc2Se3 (Fddd): band gap 2.13 eV.", "Measured on Sc2Se3 (Fddd): cohesive energy 4.91 eV per atom (heats of formation).", "Measured on Sc2Se3 (Sc2S3 type, orthorhombic, Fddd): density 4.55 g/cm³ (298 K)."], "structure": {"cell": {"a": 6.687, "c": 12.734}, "sites": [["Sc", "2b", 0, 0, 0], ["Sc", "2c", "1/3", "2/3", 0.25], ["Sc", "4f", "1/3", "2/3", 0.5166], ["Se", "12i", 0.0179, 0.342, 0.1204]], "relaxed_in": "r²SCAN", "before_relaxation": {"source": "a calculated one from the Open Quantum Materials Database", "space_group": "P-31c", "cell": {"a": 6.667, "c": 12.724}, "sites": [["Sc", "2b", 0, 0, 0], ["Sc", "2c", "1/3", "2/3", 0.25], ["Sc", "4f", "1/3", "2/3", 0.515], ["Se", "12i", 0.0153, 0.3397, 0.1218]]}}, "notes_on_the_results": {"notes": ["Through its 6 Se, Sc1 shares edges with 6 Sc, and corners with 6 Sc (Sc–Se–Sc 135°). Through its 6 Se, Sc2 shares faces with 2 Sc, and corners with 12 Sc (Sc–Se–Sc 130 to 135°). Through its 6 Se, Sc3 shares a face with 1 Sc, edges with 6 Sc, and corners with 3 Sc (Sc–Se–Sc 130°).", "The crystal lies 19 meV per atom above another structure of this formula, one from the Materials Project in space group Fddd. That structure has a formation energy of −1.970 eV per atom and 24.3 Å³ per atom, and is listed with 20 atoms in its primitive cell. On its own mesh of k-points, that structure's gap is 1.0 eV in r²SCAN (a full calculation, which looks between those k-points, may find it up to 1 eV narrower, or closed). The Materials Project or the COD lists a sample in that space group.", "No moments survive from a start with parallel spins.", "The band gap is indirect, from Γ to a point near k = (0.33, 0.33, 0.42). The least direct gap lies at Γ. Here k is in the reciprocal axes of the conventional cell."]}, "run_times": {"relaxation_and_ground_state": ["The learned potential PET-MAD, first guess at the structure, which DFT may not use (20 atoms): 13 s on 4 vCPUs (AMD EPYC).", "r²SCAN single point, 2 runs (20 atoms): 21 s (108 k-points) and 23 s (32 k-points, spin-polarised) on 4 vCPUs.", "r²SCAN relaxation (20 atoms, 32 k-points, 4 steps): 7 s on 16 vCPUs (AMD EPYC).", "r²SCAN single point with band energies (20 atoms, 32 k-points, bands at 25 k-points): 10 s on 16 vCPUs (AMD EPYC).", "r²SCAN single point with band energies (20 atoms, 32 k-points, bands at 9 k-points): 21 s on 4 vCPUs (Intel Xeon).", "Together these used 9.7 vCPU-minutes."]}}